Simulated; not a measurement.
{"formula": "Na3AgS2", "space_group": "Ibam", "property": "large polarons", "method": {"name": "r²SCAN, by Fröhlich's model and Feynman's solution of it, from the band masses, the Born charges and the vibrations at Γ", "program": "dft", "known_error": "In our tests on six simple semiconductors and halides, the electrons' coupling lay within 20% of the value that follows from measurements in five (listed by Devreese, arXiv:cond-mat/0004497) and was half of it in CuCl (whose measured phonon we took from memory), and holes, edges of d or f bands and compounds of Pb, Bi or Po weren't tested."}, "notes": ["Masses are in electron masses, at the polar phonons' energy from each band edge, and α is the Fröhlich coupling. The model leaves out short-range forces, which can trap a carrier whatever its α.", "Here k is in the reciprocal vectors of the cell that is given.", "The remaining notes are on the crystal's structure and ground state.", "r²SCAN puts Cu's and Ag's filled d levels too high, so such a compound's gap is typically 0.6 to 1.1 eV too narrow, and can close."], "caution": "The crystal's structure or ground state is in some doubt; see the notes after the results.", "structure": {"cell": {"a": 6.4, "b": 12.566, "c": 6.876}, "sites": [["Na", "4a", 0, 0, 0.25], ["Na", "8g", 0, 0.2665, 0.25], ["Ag", "4d", 0.5, 0, 0], ["S", "8j", 0.2302, 0.1313, 0]], "relaxed_in": "r²SCAN", "starting_structure": "a measured one from the Crystallography Open Database"}, "values": {"electron_frohlich_coupling": 1.42, "electron_polaron_binding_meV": 47, "electron_polaron_mass_m_e": 0.54, "hole_frohlich_coupling": null, "hole_polaron_binding_meV": null, "hole_polaron_mass_m_e": null, "mean_longitudinal_polar_phonon_meV": 33}, "ground_state": {"method": "r²SCAN", "program": "dft", "energy_above_hull_meV_per_atom": 0, "magnetic_order": "none"}, "notes_on_the_results": {"notes": ["ε∞ is 3.80 and ε₀ is 6.41, and 1/ε∞ − 1/ε₀, as a mean over directions, is 0.107. The longitudinal polar modes that screen most lie between 19 and 42 meV.", "Electrons, at Γ: the conductivity mass is 0.41, and α uses ⟨√m⟩² = 0.41. Summed over the polar modes, α is 1.42, and with a mean phonon of 33 meV the length √(ħ/2mω) is 16.8 Å. The polaron is bound by 47.3 meV, and its mass is 0.54.", "Holes, at the zone-boundary point k = (0.5, 0.5, 0): the conductivity mass is 1.3, and α uses ⟨√m⟩² = 1.3. Summed over the polar modes, α is 2.54, and with a mean phonon of 33 meV the length √(ħ/2mω) is 9.4 Å. The polaron is bound by 85.7 meV, and its mass is 2.2. None of these numbers for the holes counts as a value, since in r²SCAN another valley at the zone-boundary point k = (0, 1, 0), or a flat stretch of the band, lies within 0.05 eV of their edge, and the model leaves that out.", "The remaining notes are on the crystal's structure and ground state.", "Learned potentials relaxed some other structures of this formula and put them higher, and DFT didn't calculate them, so one may still be lower."]}, "run_times": {"this_property": ["r²SCAN DFPT Γ-point phonons, permittivity and Born charges with their ground state (12 atoms, 72 k-points, further k-points of its own for the field's response): 49 s on 16 vCPUs (Intel Xeon).", "r²SCAN single point with band energies, 4 runs (12 atoms, 32 k-points): from 11 s (bands at 19 k-points) to 18 s (bands at 56 k-points) on 4 vCPUs (Intel Xeon), summing to 61 s.", "r²SCAN single point with band energies (12 atoms, 32 k-points, bands at 91 k-points): 17 s on 16 vCPUs (Intel Xeon).", "Together these used 22 vCPU-minutes."]}}